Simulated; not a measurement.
{"formula": "La6Sn2Si", "space_group": "Amm2", "property": "surface energy and work function", "of": {"face": "(0 1 1)", "terminations": ["La, with La at 0.25 Å and Si at 0.52 Å beneath it as cut", "La, with Sn at 0.61 Å beneath it as cut"]}, "method": {"name": "r²SCAN on a slab", "program": "dft", "known_error": "In our r²SCAN tests on four faces of Fe and Ni, work functions were 0.25 to 1.0 eV too low, and Fe's mean surface energy matched measurement; other magnets' are untested."}, "notes": ["The slab was started in the crystal's magnetic order, and no other was tried at the face.", "The surface stress is rough: in our test on one face of a metal, it went from 0.8 to 1.9 N/m with the mesh and the thickness.", "The cut breaks 15.5 La–La (3.10 to 3.98 Å), 7.7 La–Sn (3.38 to 3.39 Å) and 5.2 La–Si (3.14 Å) bonds per nm², for the two new faces together.", "The slab's two sides differ, so its energy and stress are their means, and any pair of numbers is in the order of the terminations.", "The slab is bare and stoichiometric. A learned potential (PET-OMat) chose its cut and starting positions, from which r²SCAN relaxed it, with its middle held. A reconstruction may have been missed, and no other thickness was tried.", "The values leave out spin–orbit coupling."], "caution": "The crystal's structure or ground state is in some doubt; see the notes after the results.", "values": {"mean_surface_energy_J_per_m2": 0.89, "work_function_eV": [2.73, 3.0], "mean_tensile_surface_stress_averaged_over_directions_N_per_m": 0.4, "outer_atoms_move_out_from_slab_middle_A": [{"La": 0.06}, {"La": -0.09}]}, "structure": {"cell": {"a": 4.535, "b": 14.713, "c": 8.687}, "sites": [["La", "2a", 0, 0, 0], ["La", "2b", 0.5, 0, 0.2673], ["La", "4d", 0, 0.1052, 0.5867], ["La", "4e", 0.5, 0.2007, 0.9264], ["Sn", "4d", 0, 0.1816, 0.2185], ["Si", "2b", 0.5, 0, 0.7614]], "relaxed_in": "r²SCAN", "starting_structure": "a calculated one from the Alexandria database", "slab": {"atoms": 18, "thickness_A": 15.0, "surface_cell": {"a": 4.53, "b": 8.54, "gamma": 90.0}}}, "ground_state": {"method": "r²SCAN", "program": "dft", "energy_above_hull_meV_per_atom": 40, "magnetic_order": "ferromagnetic", "kind_of_order_is_decided_in_this_method": false}, "notes_on_the_results": {"notes": ["Another cut of this face gives 0.9 J/m², as the mean of its two sides.", "The remaining notes are on the crystal's structure and ground state.", "Started from a learned potential's guess instead, DFT relaxes the crystal into another form, with space group P-62m and 33.39 Å³ per atom, which is 40 meV per atom lower.", "The crystal lies 40 meV per atom above another structure of this formula, one from Alexandria in space group P-62m.", "The magnetic order is undecided, since a rougher run with opposed spins, which are slight within the atomic spheres, ended near or below parallel spins and wasn't followed up. DFT often gives a metal weak moments that the real one lacks, so this one's may not be real."]}, "run_times": {"this_property": ["The learned potential PET-OMat, first guess at the structure, which DFT may not use (9 atoms): 9 s on 4 vCPUs (Intel Xeon).", "The learned potential PET-OMat, screening and relaxations of candidate slabs, 3 runs (at most 96 atoms): from 46 s (1 face) to 3.6 min (13 faces) on 16 vCPUs (AMD EPYC), summing to 5.2 min.", "r²SCAN relaxation in a fixed cell, 5 runs (spin-polarised, cell with vacuum): from 2.9 min (18 atoms, 40 k-points, 7 steps) to 34 min (36 atoms, 24 k-points, 11 steps) on 16 vCPUs (Intel Xeon), summing to 59 min.", "r²SCAN single point, 9 runs (spin-polarised): from 3.5 min (18 atoms, 84 k-points, cell with vacuum) to 14 min (36 atoms, 48 k-points, cell with vacuum) on 16 vCPUs (Intel Xeon), summing to 60 min.", "Together these used 33 vCPU-hours.", "These runs were for 5 cuts of its faces together."]}}